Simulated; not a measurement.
{"formula": "TiTaC2", "space_group": "R-3m", "property": "surface energy and work function", "of": {"face": "(1 0 -1 4)", "termination": "TiTaC2, with TiTaC2 at 2.20 Å beneath it as cut"}, "method": {"name": "r²SCAN on a slab", "program": "dft", "known_error": "In our r²SCAN tests, work functions were 0.2 eV too low on average and up to 0.7 (37 faces of 16 crystals), and five elements' mean surface energies within 21% of measurement; compounds' are untested."}, "notes": ["The surface stress is rough: in our test on one face of a metal, it went from 0.8 to 1.9 N/m with the mesh and the thickness.", "The slab is bare and stoichiometric. A learned potential (PET-OMat) chose its cut and starting positions, from which r²SCAN relaxed it. A reconstruction may have been missed, and no other thickness was tried.", "The values leave out spin–orbit coupling."], "caution": "The crystal's structure or ground state is in some doubt; see the notes after the results.", "structure": {"cell": {"a": 3.114, "c": 15.209}, "sites": [["Ti", "3a", 0, 0, 0], ["Ta", "3b", 0, 0, 0.5], ["C", "6c", 0, 0, 0.251]], "relaxed_in": "r²SCAN", "starting_structure": "a calculated one from the Materials Project", "slab": {"atoms": 28, "thickness_A": 15.4, "surface_cell": {"a": 3.11, "b": 6.22, "gamma": 90.0}}}, "values": {"surface_energy_J_per_m2": 1.7, "work_function_eV": 3.75, "tensile_surface_stress_averaged_over_directions_N_per_m": 4.2, "outer_atoms_move_out_from_slab_middle_A": {"C": 0.04, "Ti": -0.1, "Ta": -0.11}}, "ground_state": {"method": "r²SCAN", "program": "dft", "energy_above_hull_meV_per_atom": 10, "magnetic_order": "none"}, "notes_on_the_results": {"notes": ["The cut breaks 20.7 Ti–Ta (3.11 Å), 10.3 Ta–C (2.21 Å), 10.3 Ta–Ta (3.11 Å), 10.3 Ti–C (2.19 Å) and 10.3 Ti–Ti (3.11 Å) bonds per nm², for the two new faces together.", "The remaining notes are on the crystal's structure and ground state.", "The crystal lies 10 meV per atom above another structure of this formula, one from our own calculations in space group I4_1/amd."]}, "run_times": {"this_property": ["The learned potential PET-OMat, first guess at the structure, which DFT may not use (4 atoms): 8 s on 4 vCPUs (Intel Xeon).", "The learned potential PET-OMat, screening and relaxations of candidate slabs, 3 runs (at most 112 atoms): from 34 s (1 face) to 71 s (12 faces) on 16 vCPUs (AMD EPYC), summing to 2.4 min.", "r²SCAN relaxation in a fixed cell (28 atoms, 72 k-points, cell with vacuum, 5 steps): 2.2 min on 4 vCPUs (Intel Xeon Platinum 8259CL).", "r²SCAN relaxation in a fixed cell, 3 runs (cell with vacuum): from 25 s to 68 s (both of those: 24 atoms, 84 k-points, 6 steps) on 16 vCPUs (AMD EPYC), summing to 2.7 min.", "r²SCAN single point (28 atoms, 162 k-points, cell with vacuum): 3 s on one H100 GPU.", "r²SCAN single point, 2 runs (4 atoms): 48 s (4,950 k-points) and 68 s (4,860 k-points) on 4 vCPUs.", "r²SCAN single point, 5 runs: from 25 s (8 atoms, 2,475 k-points) to 96 s (48 atoms, 99 k-points, cell with vacuum) on 16 vCPUs (AMD EPYC), summing to 4.3 min.", "Together these used 2.8 vCPU-hours and 3 s of an H100.", "These runs were for 4 cuts of its faces together."]}}